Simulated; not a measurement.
{"formula": "Tl3RuBr6", "space_group": "P2_1/c", "property": "relaxed structure and formation energy", "method": {"name": "r²SCAN+rVV10", "program": "our DFT code"}, "notes": ["The values with spin–orbit coupling rest on a further run, with no atom moved and the spins started along c. All the others leave it out. In our tests on six compounds, our DFT code and VASP differed by 0.01 eV per atom on average in the coupling's effect on the formation energy.", "The hull is built from a list of measured and predicted phases of these elements, in the same method. Most of those were relaxed by a learned potential and then loosely by DFT, which in a few left the potential's cell as it was.", "In our tests the cohesive energies of 22 transition metals missed by 0.4 eV per atom on average, and a compound carries its elements' errors in proportion.", "Without spin–orbit coupling, which lowers free atoms of Tl, Pb, Bi and Po, the cohesive energy is too high.", "A label such as Tl1 counts that element's sites, in the structure's order.", "The formation energy is relative to hcp Tl, hcp Ru and solid Br₂.", "Our list of phases has no other structure of this formula, so none was compared.", "Without a U, the gap in r²SCAN+rVV10 of a compound with moments on an open d shell can be several times too narrow.", "The magnetic orders were compared without spin–orbit coupling, which is strong on Ru, and can change which is lowest.", "r²SCAN+rVV10 can choose the wrong magnetic order, or give one to a crystal that really has none."], "caution": "Some of these results are doubtful; see the notes after them.", "values": {"formation_energy_eV_per_atom": -0.708, "energy_above_hull_meV_per_atom": 42, "cohesive_energy_eV_per_atom": 2.97, "band_gap_eV": 0.39, "gap_is_direct": false, "least_direct_gap_eV": 0.44, "density_g_per_cm3": 6.39, "volume_Å3_per_atom": 31.03, "magnetic_order": "ferromagnetic", "kind_of_order_is_decided_in_this_method": false, "net_moment_μB_per_formula_unit": 1.0, "formation_energy_with_spin_orbit_eV_per_atom": -0.657, "band_gap_with_spin_orbit_eV": 0.35, "dimensions_of_bonding": 3, "is_polar": false, "nearest_neighbours_Å": {"Ru–Br": 2.51, "Tl–Br": 3.17}, "neighbours": {"Tl1": "6 Br (2 at 3.17, 2 at 3.21 and 2 at 3.25 Å) [TlBr₆ octahedron, angles 78 to 102°]", "Tl2": "8 Br at 3.22 to 3.79 Å [1 more Br at 4.18 Å]", "Ru": "6 Br (2 at 2.51 and 4 at 2.52 Å) [RuBr₆ octahedron]", "Br1": "1 Ru at 2.51 Å and 4 Tl at 3.25 to 3.55 Å", "Br2": "1 Ru at 2.52 Å and 4 Tl at 3.21 to 3.79 Å", "Br3": "1 Ru at 2.52 Å and 3 Tl (1 at 3.17, 1 at 3.22 and 1 at 3.24 Å)"}, "lowest_mixture_of_other_formulas": [{"formula": "Tl3Ru2Br9", "space_group": "P6_3/mmc", "share_of_atoms": 0.7, "formation_energy_eV_per_atom": -0.662, "structure_is_by_analogy": true}, {"formula": "TlBr", "space_group": "Pm-3m", "share_of_atoms": 0.3, "formation_energy_eV_per_atom": -0.954, "structure_is_from": "the Materials Project"}], "energy_above_that_mixture_meV_per_atom": 42}, "structure": {"cell": {"a": 6.986, "b": 8.283, "c": 12.472, "beta": 120.7}, "sites": [["Tl", "2a", 0, 0, 0], ["Tl", "4e", 0.2028, 0.0952, 0.7568], ["Ru", "2d", 0.5, 0, 0.5], ["Br", "4e", 0.1544, 0.1453, 0.461], ["Br", "4e", 0.2989, 0.7326, 0.4383], ["Br", "4e", 0.401, 0.0444, 0.2777]], "relaxed_in": "r²SCAN+rVV10", "before_relaxation": {"source": "a calculated one from the Alexandria database", "space_group": "P2_1/c", "cell": {"a": 7.451, "b": 8.269, "c": 12.979, "beta": 122.5}, "sites": [["Tl", "2a", 0, 0, 0], ["Tl", "4e", 0.2107, 0.0767, 0.7438], ["Ru", "2d", 0.5, 0, 0.5], ["Br", "4e", 0.179, 0.1587, 0.4621], ["Br", "4e", 0.2817, 0.7412, 0.4348], ["Br", "4e", 0.3961, 0.0492, 0.2823]]}}, "notes_on_the_results": {"notes": ["DFT reaches this structure both by itself and after a learned potential has taken the relaxation's first steps. No distortion of lower symmetry was looked for, except any that an order of spins or orbitals brings, so the crystal may be unstable against one.", "The lowest orders that were compared lie within 1 meV per magnetic atom of each other, so in this method the crystal would order only below about 10 K, if at all, unless other pairs of spins couple more strongly.", "Through its 6 Br, Tl1 shares faces with 2 Tl, edges with 4 Tl, and corners with 2 Tl (Tl–Br–Tl 120°) and 6 Ru. Through its 8 Br, Tl2 shares faces with 1 Tl and 1 Ru, edges with 6 Tl and 2 Ru, and corners with 7 Tl and 1 Ru. Through its 6 Br, Ru shares faces with 2 Tl, edges with 4 Tl, and corners with 8 Tl.", "The magnetic order is undecided, since the lowest states are too close to rank with confidence.", "The gap depends on the order: in r²SCAN+rVV10 and on the same k-points, another state, with opposed spins and no net moment, has a gap that is 0.06 eV wider.", "The band gap is indirect, from the zone-boundary point k = (0.5, 0.5, −0.5) to a point near k = (0.15, 0, −0.33). Both edges of the gap belong to the minority spin. The least direct gap within one spin lies at a point near k = (0.21, 0, −0.24). Here k is in the reciprocal axes of the conventional cell.", "Spin–orbit coupling changes the gap by at most a third, and on average narrows the direct gaps by under a third of the least one, so the bands are taken not to be inverted by it."], "on_the_method": {"known_error": "On compounds with a large volume per atom in our tests, it missed measured formation enthalpies by 0.06 eV per atom and volumes by 1.7% on average. Its competing phases and elements may have used any of our builds. Put on one zero, their energies agreed within 0.13 meV per atom in nine of ten, but about one magnetic run in fifty ended in another state."}}, "run_times": {"relaxation_and_ground_state": ["The learned potential PET-MAD, first guess at the structure, which DFT may not use (20 atoms): 10 s on 4 vCPUs (AMD EPYC).", "Our DFT code, r²SCAN+rVV10 single point, 12 runs (spin-polarised): from 14 s (40 atoms, 12 k-points, light settings) to 1.8 min (20 atoms, 96 k-points) on 16 vCPUs, summing to 8.3 min.", "Our DFT code, r²SCAN+rVV10 single point (20 atoms, 24 k-points, light settings): 31 s on 4 vCPUs (Intel Xeon).", "Our DFT code, r²SCAN+rVV10 relaxation, 5 runs (20 atoms, spin-polarised): from 11 s (24 k-points, 2 steps) to 75 s (36 k-points, 7 steps) on 16 vCPUs, summing to 2.6 min.", "Our DFT code, r²SCAN+rVV10 single point with band energies, 3 runs (20 atoms, spin-polarised): from 42 s (24 k-points, bands at 19 k-points) to 93 s (72 k-points, bands at 99 k-points) on 16 vCPUs (Intel Xeon), summing to 3.5 min.", "Our DFT code, r²SCAN+rVV10+SOC single point with band energies, 2 runs (20 atoms, 24 k-points): 2.1 min (bands at 19 k-points) and 2.2 min (with a search for the band edges over many further k-points) on 16 vCPUs (Intel Xeon).", "Together these used 5.0 vCPU-hours."]}}